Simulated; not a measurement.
{"material": "amorphous SiO₂/largely crystalline HfO₂ with an oxide layer of Ga", "family": "dipole layers between amorphous silica and largely crystalline hafnia", "design": {"dopant": "Ga", "codopant": null, "share": 50}, "added_cations_1e14_per_cm2": {"Ga": 7.26}, "method": "Learned potentials made this structure. NEP89 quenched the two films, and PET-MAD relaxed them, and then, with every mass set to 25 u, melted the middle of the stack at 5000 K, held it at 3200 K for 4.5 ps, cooled it to 1400 K in 9 ps and then to 100 K, and relaxed it. r²SCAN at 500 eV (PAW, Γ point, dipole correction) then relaxed it for up to 12 steps, towards 0.12 eV/Å. Atoms tagged 0 stayed where the potentials put them, and those tagged 2 moved as one body. The undoped stacks' and crystalline oxides' values were calculated beforehand in the DFT code, with the same PAW files. A threshold shift is the vacuum step of a blank, which is the same stack with a layer of HfO₂, less this stack's.", "check_against_measurements": "This method missed its check: for six elements, differences between mean shifts were 0.32 V off, where 0.25 was allowed and predicting no change gives 0.44. That supports a large change's direction, and not its size. The other quantities are unchecked. No measured shift was compared for Ga.", "limits": "There is no silicon channel, gate metal or fixed charge, and the layer was put at the interface by hand. The potentials have no explicit long-range electrostatics. PET-MAD's energies favour large dipoles more than r²SCAN's do, so it probably exaggerates differences between layers. The slab's free faces can set its gap. The melt's height is fixed by an assumed volume for each oxide, which the added thickness mostly repeats.", "note": "This is one small glass. Its step scatters from glass to glass by 0.6 to 1.2 V, depending on the layer, so only the mean of many is a prediction. A state's shares are as the DFT code divides it among the atoms, and another division would give other shares.", "zero_of_the_shifts": "The blank only adds HfO₂ to HfO₂, which should shift nothing, yet its vacuum step lies 0.26 ± 0.05 V from that of the stack with no layer, for an unknown cause. So the zero of these shifts is unsure by about that much, and those from the blank were mostly more negative than the measured ones.", "threshold_shift_of_all_cells_V": {"mean": 0.137, "standard_error": 0.067, "cells": 128, "mean_from_the_stack_with_no_layer": 0.402}, "r2SCAN": {"vacuum_step_hafnia_less_silica_eV": -1.258, "slab_gap_eV": 3.488, "highest_filled_state_shares": {"O": 0.95, "Si": 0.0, "Hf": 0.05, "Ga": 0.0}, "lowest_empty_state_shares": {"O": 0.53, "Si": 0.02, "Hf": 0.15, "Ga": 0.3}, "threshold_shift_V": -0.596, "largest_force_left_eV_per_angstrom": 0.093, "dopants": {"Ga": {"effective_coordination_number": 4.08, "oxygen_bond_angstrom": 1.882, "share_of_its_oxygens_on_Si": 0.27, "share_of_its_oxygens_on_Hf": 0.69}}, "Si_O_Si_bridges": 43, "oxygens_on_one_Si": 10, "O_O_bonds": 0}, "structure_from_the_learned_potentials": {"cell_angstrom": [10.5, 10.5, 28.0], "elements": "O O O O O O O O O O Si O O Si O Si O Si Si Si O O Si O Si Si O O O O O O O O O Si Si Si Si O O O O Si Si Si Si O O O O O O Si O Si Si Si O Si Si O O O Si O O O O O O O Hf O O Hf O O O Hf Hf O Hf O Hf Hf Hf Hf O Hf O O Hf O O O Hf Hf Hf O O O O O O O O O O O O Hf Hf O Hf Hf O O O Hf O O Hf O O O O O Hf O O O O O O Hf O O Hf O O O O Hf O O Ga Ga O O O O O Ga O O Ga Ga Ga O Ga Ga O O", "tags": "00000010100110011001011100111000000101111111001101010010101110101011111111121122221111221121212211222221111222121122121111112121212212212211222211111111111111111111", "positions_angstrom": [[5.554, 1.892, 6.001], [6.562, 4.452, 5.493], [10.26, 9.547, 7.438], [0.335, 1.472, 8.557], [4.855, 10.169, 7.365], [3.696, 0.195, 5.025], [9.7, 4.591, 11.356], [0.95, 10.071, 5.111], [1.711, 9.464, 12.599], [6.982, 8.707, 7.466], [5.445, 3.518, 6.295], [5.043, 7.856, 14.455], [5.047, 1.403, 10.868], [2.313, 3.588, 5.929], [0.058, 5.784, 7.704], [3.399, 7.49, 9.424], [1.975, 4.964, 12.242], [0.138, 5.9, 6.089], [1.889, 1.726, 8.161], [5.732, 8.382, 13.088], [4.656, 7.613, 8.27], [1.959, 7.267, 8.686], [1.607, 10.367, 13.979], [7.818, 3.786, 9.718], [2.177, 0.62, 5.485], [10.296, 10.442, 8.767], [7.789, 3.322, 12.581], [2.563, 0.888, 11.409], [9.326, 1.976, 11.072], [8.821, 9.131, 5.408], [3.919, 3.954, 5.837], [5.776, 3.847, 7.885], [0.394, 7.495, 5.74], [2.238, 0.575, 7.093], [6.264, 9.827, 5.225], [5.762, 10.472, 11.09], [7.304, 8.705, 5.853], [3.549, 1.897, 10.612], [0.779, 6.198, 9.057], [0.586, 1.167, 13.902], [8.911, 10.394, 9.584], [6.146, 5.744, 9.694], [3.173, 8.825, 10.382], [2.644, 4.877, 10.811], [7.601, 5.665, 5.935], [6.919, 4.729, 8.689], [8.793, 0.436, 11.127], [5.141, 9.759, 12.426], [7.612, 5.646, 7.557], [3.581, 6.16, 10.369], [9.173, 5.46, 5.488], [9.476, 10.056, 12.304], [2.057, 3.175, 7.476], [10.387, 9.056, 5.896], [0.88, 9.887, 9.922], [5.102, 0.3, 5.881], [6.19, 6.006, 11.29], [5.566, 8.991, 8.231], [1.471, 4.881, 9.684], [2.062, 9.86, 11.042], [8.576, 3.416, 11.157], [7.103, 7.134, 5.398], [5.543, 7.374, 11.837], [1.957, 2.213, 5.062], [9.378, 6.191, 11.384], [1.336, 4.87, 5.579], [5.797, 9.553, 9.743], [7.792, 6.308, 11.535], [5.52, 4.802, 12.118], [10.157, 6.812, 10.095], [3.145, 1.574, 9.108], [7.241, 0.42, 11.486], [4.703, 3.2, 17.727], [10.051, 4.61, 14.209], [8.49, 7.098, 19.041], [1.407, 7.225, 21.443], [4.995, 7.068, 19.343], [7.473, 9.694, 17.644], [8.407, 5.859, 22.919], [10.157, 4.56, 22.548], [4.909, 1.976, 21.446], [4.909, 5.856, 22.915], [10.181, 5.852, 18.785], [8.242, 1.512, 18.61], [8.563, 5.643, 15.141], [3.083, 0.142, 18.785], [6.655, 9.808, 22.545], [6.66, 4.563, 22.546], [1.555, 1.526, 19.319], [6.318, 0.416, 18.758], [6.656, 8.336, 21.153], [9.88, 9.06, 17.415], [1.406, 1.974, 21.447], [4.841, 4.62, 19.149], [1.406, 8.665, 22.968], [8.405, 0.607, 22.922], [3.358, 6.06, 18.88], [10.22, 2.626, 14.867], [10.155, 9.81, 22.546], [3.158, 3.086, 21.162], [10.157, 3.086, 21.16], [8.404, 8.666, 22.965], [4.91, 3.416, 22.972], [1.444, 6.743, 19.391], [10.217, 1.708, 16.819], [4.82, 9.731, 18.84], [3.189, 1.582, 17.22], [4.904, 0.607, 22.918], [10.157, 8.336, 21.156], [3.157, 8.337, 21.156], [2.667, 4.239, 18.002], [8.406, 7.224, 21.441], [2.403, 5.216, 15.97], [1.296, 3.445, 15.751], [4.906, 7.224, 21.441], [3.158, 4.56, 22.548], [2.179, 9.292, 17.752], [1.408, 5.855, 22.916], [6.758, 6.827, 17.039], [6.607, 5.667, 18.84], [6.59, 3.995, 17.519], [3.978, 3.61, 15.745], [9.041, 9.215, 14.044], [8.291, 3.015, 15.601], [8.408, 3.417, 22.972], [0.028, 3.883, 18.492], [10.154, 5.807, 20.96], [5.686, 2.189, 14.243], [8.407, 1.973, 21.448], [4.885, 1.856, 19.281], [1.406, 3.414, 22.975], [3.149, 0.558, 20.961], [2.064, 6.357, 14.499], [3.157, 5.809, 20.962], [10.153, 0.558, 20.962], [1.384, 2.633, 17.732], [4.906, 8.664, 22.969], [6.654, 0.558, 20.962], [8.554, 3.358, 17.793], [9.106, 5.276, 16.949], [1.404, 0.606, 22.92], [6.659, 5.808, 20.958], [6.66, 3.087, 21.158], [3.155, 9.811, 22.546], [5.878, 1.442, 16.861], [4.032, 6.169, 16.765], [0.987, 8.428, 16.692], [7.023, 1.608, 15.399], [0.731, 9.302, 14.961], [8.836, 7.599, 15.44], [1.026, 6.526, 16.965], [8.291, 4.576, 19.326], [9.961, 6.886, 12.768], [6.244, 3.827, 13.427], [3.02, 0.446, 14.544], [7.304, 8.651, 13.442], [3.952, 1.82, 15.243], [8.213, 8.024, 17.352], [0.847, 5.791, 13.321], [6.61, 5.276, 14.714], [5.501, 6.61, 15.674], [9.07, 0.228, 17.271], [3.436, 3.47, 10.835], [8.398, 0.292, 15.262]]}, "structure_after_r2SCAN": {"cell_angstrom": [10.5, 10.5, 28.0], "elements": "O O O O O O O O O O Si O O Si O Si O Si Si Si O O Si O Si Si O O O O O O O O O Si Si Si Si O O O O Si Si Si Si O O O O O O Si O Si Si Si O Si Si O O O Si O O O O O O O Hf O O Hf O O O Hf Hf O Hf O Hf Hf Hf Hf O Hf O O Hf O O O Hf Hf Hf O O O O O O O O O O O O Hf Hf O Hf Hf O O O Hf O O Hf O O O O O Hf O O O O O O Hf O O Hf O O O O Hf O O Ga Ga O O O O O Ga O O Ga Ga Ga O Ga Ga O O", "tags": "00000010100110011001011100111000000101111111001101010010101110101011111111121122221111221121212211222221111222121122121111112121212212212211222211111111111111111111", "positions_angstrom": [[5.554, 1.892, 6.001], [6.562, 4.452, 5.493], [10.26, 9.547, 7.438], [0.335, 1.472, 8.557], [4.855, 10.169, 7.365], [3.696, 0.195, 5.025], [9.778, 4.632, 11.24], [0.95, 10.071, 5.111], [1.809, 9.375, 12.47], [6.982, 8.707, 7.466], [5.445, 3.518, 6.295], [5.252, 7.95, 14.421], [5.094, 1.42, 10.819], [2.313, 3.588, 5.929], [0.058, 5.784, 7.704], [3.416, 7.489, 9.389], [2.012, 4.881, 12.179], [0.138, 5.9, 6.089], [1.889, 1.726, 8.161], [5.89, 8.416, 13.016], [4.656, 7.613, 8.27], [1.985, 7.276, 8.641], [1.793, 10.328, 13.815], [7.848, 3.784, 9.678], [2.177, 0.62, 5.485], [10.296, 10.442, 8.767], [7.912, 3.384, 12.52], [2.606, 0.88, 11.35], [9.422, 2.014, 11.014], [8.821, 9.131, 5.408], [3.919, 3.954, 5.837], [5.776, 3.847, 7.885], [0.394, 7.495, 5.74], [2.238, 0.575, 7.093], [6.264, 9.827, 5.225], [5.849, 10.514, 11.05], [7.304, 8.705, 5.853], [3.596, 1.893, 10.556], [0.814, 6.216, 9.025], [0.795, 1.13, 13.682], [8.898, 10.421, 9.54], [6.167, 5.75, 9.692], [3.238, 8.858, 10.281], [2.693, 4.866, 10.75], [7.601, 5.665, 5.935], [6.919, 4.729, 8.689], [8.849, 0.489, 11.069], [5.267, 9.785, 12.385], [7.612, 5.646, 7.557], [3.593, 6.185, 10.363], [9.173, 5.46, 5.488], [9.596, 10.072, 12.158], [2.057, 3.175, 7.476], [10.387, 9.056, 5.896], [0.902, 9.874, 9.873], [5.102, 0.3, 5.881], [6.242, 5.999, 11.284], [5.566, 8.991, 8.231], [1.515, 4.896, 9.633], [2.117, 9.857, 10.942], [8.661, 3.45, 11.086], [7.103, 7.134, 5.398], [5.607, 7.375, 11.811], [1.957, 2.213, 5.062], [9.435, 6.219, 11.323], [1.336, 4.87, 5.579], [5.869, 9.571, 9.725], [7.852, 6.292, 11.522], [5.566, 4.784, 12.09], [10.213, 6.868, 10.055], [3.173, 1.558, 9.067], [7.309, 0.518, 11.467], [5.069, 3.127, 17.438], [10.264, 4.627, 14.04], [8.851, 7.001, 18.791], [1.787, 7.135, 21.162], [5.36, 6.967, 19.069], [7.816, 9.616, 17.399], [8.787, 5.769, 22.637], [10.537, 4.47, 22.266], [5.289, 1.886, 21.165], [5.289, 5.766, 22.634], [10.542, 5.756, 18.518], [8.637, 1.419, 18.422], [8.748, 5.586, 14.972], [3.474, 0.082, 18.506], [7.035, 9.718, 22.264], [7.04, 4.473, 22.264], [1.95, 1.471, 19.024], [6.685, 0.35, 18.506], [7.036, 8.246, 20.872], [10.227, 8.996, 17.247], [1.786, 1.884, 21.166], [5.193, 4.525, 18.867], [1.786, 8.575, 22.687], [8.785, 0.516, 22.641], [3.713, 5.968, 18.615], [10.493, 2.62, 14.623], [10.535, 9.72, 22.265], [3.538, 2.995, 20.88], [10.537, 2.996, 20.878], [8.784, 8.575, 22.684], [5.29, 3.326, 22.691], [1.812, 6.659, 19.116], [10.532, 1.664, 16.549], [5.195, 9.656, 18.567], [3.563, 1.513, 16.895], [5.284, 0.516, 22.636], [10.537, 8.245, 20.874], [3.537, 8.247, 20.874], [3.012, 4.161, 17.708], [8.786, 7.134, 21.159], [2.702, 5.177, 15.696], [1.608, 3.407, 15.464], [5.286, 7.134, 21.16], [3.538, 4.47, 22.267], [2.54, 9.236, 17.495], [1.788, 5.765, 22.635], [7.091, 6.753, 16.824], [6.97, 5.564, 18.587], [6.951, 3.921, 17.268], [4.291, 3.588, 15.436], [9.272, 9.104, 13.843], [8.569, 2.938, 15.357], [8.788, 3.327, 22.691], [0.392, 3.8, 18.207], [10.534, 5.717, 20.679], [5.916, 2.069, 14.065], [8.787, 1.883, 21.166], [5.214, 1.778, 18.998], [1.786, 3.324, 22.694], [3.529, 0.468, 20.68], [2.32, 6.419, 14.302], [3.537, 5.719, 20.68], [10.533, 0.468, 20.681], [1.734, 2.564, 17.44], [5.286, 8.574, 22.688], [7.034, 0.468, 20.68], [8.897, 3.256, 17.563], [9.403, 5.176, 16.722], [1.784, 0.515, 22.639], [7.039, 5.718, 20.677], [7.04, 2.997, 20.877], [3.535, 9.721, 22.265], [6.29, 1.394, 16.68], [4.3, 6.136, 16.538], [1.312, 8.357, 16.491], [7.328, 1.507, 15.153], [0.949, 9.286, 14.821], [9.104, 7.528, 15.272], [1.295, 6.448, 16.722], [8.66, 4.469, 19.09], [10.052, 6.936, 12.695], [6.344, 3.799, 13.366], [3.217, 0.404, 14.322], [7.484, 8.63, 13.287], [4.183, 1.769, 14.979], [8.558, 7.96, 17.144], [0.996, 5.871, 13.23], [6.78, 5.26, 14.57], [5.768, 6.632, 15.522], [9.422, 0.153, 17.034], [3.494, 3.468, 10.754], [8.69, 0.198, 15.055]]}, "run_times": ["melt and quench of 2 cells with the learned potential PET-MAD, 64 runs (164 atoms): 2,658 to 6,344 s each on 4 vCPUs (AMD EPYC, Intel Xeon).", "r²SCAN relaxation, 128 runs (164 atoms): 89 to 1,094 s each on 16 vCPUs (AMD EPYC, Intel Xeon).", "HSE06 single point, 4 runs (164 atoms): 358 to 728 s each on 16 vCPUs (AMD EPYC, Intel Xeon)."]}